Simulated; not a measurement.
{"formula": "MgSb2O6", "space_group": "P4_2/mnm", "property": "dielectric response", "method": {"name": "r²SCAN perturbation theory, at 0 K", "program": "dft", "known_error": "In our tests against measurements, in r²SCAN, electronic permittivities of main-group and closed-shell compounds were typically 4% too high (65 crystals), and static ones under 20 were 4% off (85, mostly measured at room temperature)."}, "notes": ["The indices and the reflectance, at normal incidence, hold well below the gap and above the vibrations, and the polarisability is by Clausius and Mossotti's relation. A single permittivity is a mean over directions, and the single index and the reflectance follow from the mean electronic permittivity. The principal indices are listed lowest first, and the birefringence is their spread.", "Tensors have x along a and y in the plane of a and b, and a Born tensor is that of the atom at its site's listed position, with a row for each direction of the field. An element's sites are numbered in the structure's order.", "The listed frequencies are harmonic, at Γ and transverse, with each degenerate set given once. Stability away from Γ wasn't calculated.", "The values leave out spin–orbit coupling.", "The remaining notes are on the crystal's structure and ground state.", "The gap in r²SCAN is typically 20 to 30% too narrow, by our tests."], "structure": {"cell": {"a": 4.668, "c": 9.264}, "sites": [["Mg", "2a", 0, 0, 0], ["Sb", "4e", 0, 0, 0.3323], ["O", "4f", 0.3101, 0.3101, 0], ["O", "8j", 0.3016, 0.3016, 0.328]], "relaxed_in": "r²SCAN", "starting_structure": "a measured one from the Crystallography Open Database"}, "values": {"static_permittivity": 10.0, "electronic_permittivity": 3.82, "ionic_permittivity": 6.18, "refractive_index": 1.96, "principal_refractive_indices": [1.929, 1.929, 2.008], "birefringence": 0.08, "reflectance_below_the_gap": 0.105, "electronic_polarisability_Å3_per_formula_unit": 11.7, "static_permittivity_tensor": [[10.6, 0, 0], [0, 10.6, 0], [0, 0, 8.77]], "electronic_permittivity_tensor": [[3.72, 0, 0], [0, 3.72, 0], [0, 0, 4.03]], "born_charges_e": [{"site": "Mg", "mean": 2.19, "tensor": [[2.13, 0.19, 0], [0.19, 2.13, 0], [0, 0, 2.31]]}, {"site": "Sb", "mean": 4.91, "tensor": [[4.8, 0.46, 0], [0.46, 4.8, 0], [0, 0, 5.11]]}, {"site": "O1", "mean": -1.9, "tensor": [[-1.58, -0.28, 0], [-0.28, -1.58, 0], [0, 0, -2.53]]}, {"site": "O2", "mean": -2.05, "tensor": [[-2.14, -0.79, 0.34], [-0.79, -2.14, 0.34], [0.26, 0.26, -1.87]]}], "infrared_active_frequencies_cm-1": [182, 274, 281, 322, 359, 396, 483, 507, 596, 614, 650, 779], "permittivity_that_each_adds": [0.06, 0.54, 2.5, 0.04, 0.39, 0.01, 1.49, 0.07, 0.18, 0.06, 0.83, 0.02], "other_optical_frequencies_cm-1": [114, 125, 187, 199, 237, 249, 251, 290, 320, 322, 362, 389, 408, 468, 530, 544, 555, 610, 639, 657, 667, 698, 722, 730, 799], "highest_polar_longitudinal_frequency_cm-1": 797}, "measured": ["Measured: refractive index 1.885 (bystromite, at 589 nm)."], "ground_state": {"method": "r²SCAN", "program": "dft", "energy_above_hull_meV_per_atom": 0, "magnetic_order": "none"}, "notes_on_the_results": {"notes": ["Of the 6.18 that the ions add to the mean permittivity, 2.50 comes from the vibration at 281 cm⁻¹ (kinetic energy 74% O and 18% Mg), 1.49 from that at 483 cm⁻¹ (69% O, 16% Mg and 15% Sb) and 0.83 from that at 650 cm⁻¹ (94% O). The lowest vibration that adds 0.1 or more is at 274 cm⁻¹ (74% O, 14% Mg and 13% Sb), and adds 0.54. The polar vibrations' mean frequency, weighted by what each adds and taken over inverse squares, is 344 cm⁻¹.", "The lowest optical vibration's kinetic energy is 89% Sb and 11% O, and the highest one's 97% O.", "The structure's symmetry forbids piezoelectricity."]}, "run_times": {"this_property": ["r²SCAN DFPT Γ-point phonons, permittivity and Born charges with their ground state (18 atoms, 64 k-points, 64-point k-mesh for the density and further k-points of its own for the field's response): 41 s on 16 vCPUs (AMD EPYC)."]}}